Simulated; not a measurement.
{"film": "amorphous Si₂N₂O", "guest": "Sc", "method": "Plane-wave PAW DFT in our DFT code, at Γ, in fixed periodic cells with one added atom of the guest. Many starts were proposed by a learned potential, and r²SCAN found every structure here, with a cutoff of 330 eV, coarse grids and a held total spin. Energies are single points at those structures, with a free spin and the program's search for lower electronic states, in r²SCAN, r²SCAN+rVV10 and PBEsol at 570 eV, and in HSE06 and DD-PBE0 at 510 eV. (The cutoffs are smooth, and the program's warnings quote their upper ends, 10% higher.) Another method may prefer another site, spin or path than r²SCAN's. DD-PBE0 is PBE0 with 1/ε∞ of exact exchange, here 0.3. A full shell with a wide gap was tested for a magnetic state only in r²SCAN. There is no spin–orbit coupling, and no thermal or zero-point term. A cell's highest filled and lowest empty Kohn–Sham levels are given where they lie at the guest, shifted for its images, which can put them outside the gap.", "cells": "The film is modelled by 6 periodic cells, with no surface, which were chosen from 32 for a low energy, a wide gap and few dangling bonds. First the learned potential PET-MAD-S 1.6 quenched 1 from the melt at a median rate of about 60 K/ps, with springs to keep hot anions from pairing; learned NEP potentials quenched 5 from the melt at a median rate of about 4 K/ps and a chosen density, with springs against gas molecules, and the learned PET-MAD-S 1.6 annealed those. r²SCAN, in an earlier build of our DFT code, then aged each by keeping whichever of over 100 local disturbances lowered it, and r²SCAN+rVV10 relaxed it to zero stress. This record uses 3 of them.", "check_against_measurements": "We found no measured energy of solution or charge level to check these against. Ten ions' bonds in silica, two silicate glasses and As₂Se₃ were a mean of 3.7% from those in X-ray absorption, and mostly too long, which missed our mark of 3%. The measured ions have compensating charges nearby, which these lack, and six are in a glass of another composition.", "known_errors": "Cells scatter by a median 0.14 eV, and in 10 trials another seed's first search moved the stablest energy by a mean of 0.15 eV (each about 6% of a typical one), and at worst by 0.65 eV. In cells four times as large, 9 energies at charge +1 moved by a mean of 0.02 eV (about 1%), 16 at +2 by 0.10 eV (2%), and 10 at higher charges by 0.25 eV (5%), and at worst by 0.53 eV. About a tenth of charged sites have a potential that is centred away from the guest, and can be further off. VASP's r²SCAN, at the same structures, differed from 21 energies of solution by a mean of 0.04 eV (1.5%). A search twice as hard found a site over 0.1 eV lower for 16 of 81 charges, and ended that much higher for 3. Real films have rarer and deeper sites, and other defects, than a few small cells do, and their density may differ.", "film_alone": {"atoms_in_a_cell": {"N": 44, "O": 22, "Si": 44}, "density_g_per_cm3": 2.84, "r²SCAN_permittivity_at_Γ_as_a_median_of_three_cells": {"static": 6.3, "optical": 3.3}, "gap_at_Γ_eV": {"r²SCAN": 3.74, "r²SCAN+rVV10": 3.68, "PBEsol": 3.19, "HSE06": 4.68, "DD-PBE0": 5.89}, "flaws_summed_over_these_cells": {"O with 3 bonds": 1, "Si with 5 bonds": 1, "N with 4 bonds": 1, "N with 2 bonds": 1}}, "definitions": "An energy of solution is that of moving one atom from its own crystal (hcp Sc, relaxed in each semilocal method on a dense mesh), or from the vacuum, to the lowest site found in a cell. Any electrons go to or from the middle of that method's gap. A real contact sets another Fermi level, and each eV higher adds the charge × 1 eV, so a negative energy needn't mean that the metal dissolves. A charge is the whole cell's, and needn't be the guest's oxidation state. Its images are corrected by Kumagai and Oba's scheme. Charges from 0 to +3 were tried. A learned potential relaxed over 100 starts in a cell, in its voids and its bonds, and at each charge r²SCAN relaxed the lowest few and some others. In cell 3 r²SCAN also started from low sites found there for Zn. The guest replaces no atom, so a slow reaction with the film could end lower. A charge has values only if r²SCAN leaves no loose electron, hole or spin in the film in at least half of the cells, though the film's own bonds may take up or give a pair of electrons. A level under 0 or over the gap lies in a band. Two of the film's atoms count as bonded up to 0.33 Å over their covalent radii's sum, unless both are Si, Ge, B or P and they share two or more N, O or C neighbours. A bond is listed as broken or made only if their distance also changes by over 0.5 Å, and a metal's contacts with metals, Si or Ge aren't listed.", "stablest_charge_at_mid-gap": {"r²SCAN": "+1", "r²SCAN+rVV10": "+1", "PBEsol": "+1", "HSE06": "+1", "DD-PBE0": "+1"}, "its_mean_energy_of_solution_eV": {"from_its_crystal": {"r²SCAN": -2.04, "r²SCAN+rVV10": -2.24, "PBEsol": -1.96}, "from_the_free_atom": {"r²SCAN": -6.05, "r²SCAN+rVV10": -6.44, "PBEsol": -6.49, "HSE06": -5.66, "DD-PBE0": -5.67}}, "references'_moments_μB": {"the_free_atom": 1.0, "an_atom_of_its_crystal": {"r²SCAN": 0.7, "r²SCAN+rVV10": 0.7, "PBEsol": 0.0}}, "mean_charge_levels_over_the_valence_edge_eV": {"r²SCAN": {"+3/+1": 0.52}, "r²SCAN+rVV10": {"+3/+1": 0.52}, "PBEsol": {"+3/+1": 0.4}, "HSE06": {"+3/+1": 1.2}, "DD-PBE0": {"+3/+1": 1.86}}, "methods_agree_on": {"the_stablest_charge": true, "the_sign_from_its_crystal": true, "the_sign_from_the_free_atom": true}, "by_charge": {"+1": {"mean_from_its_crystal_eV": {"r²SCAN": -2.04, "r²SCAN+rVV10": -2.24, "PBEsol": -1.96}, "mean_from_the_free_atom_eV": {"r²SCAN": -6.05, "r²SCAN+rVV10": -6.44, "PBEsol": -6.49, "HSE06": -5.66, "DD-PBE0": -5.67}, "r²SCAN_lowest_sites": {"cell 1": {"from_its_crystal_eV": -1.11, "charge_correction_in_that_eV": 0.35, "film's_bonds_changed": {"broken": {"Si–O": 1}}, "neighbours_Å": "O 1.90, N 2.23, Si 2.60, N 2.65, O 2.72, N 2.72, O 2.88, O 2.92", "guest's_Bader_charge_e": 1.88, "cell's_moment_μB": 0, "highest_filled_level": {"over_the_film's_valence_edge_eV": 0.69, "share_on_the_guest": 0.23}, "lowest_empty_level": {"over_the_film's_valence_edge_eV": 3.01, "share_on_the_guest": 0.71}, "atoms_within_3.6_Å_of_the_guest_xyz": "O 1.20 0.97 1.10; N -2.13 -0.22 0.61; Si -2.00 1.57 0.55; N -1.16 -2.25 -0.78; O 0.09 -2.18 1.63; N -1.71 -0.09 -2.11; Si -2.47 -1.07 -0.92; O 1.48 -1.86 -1.62; O 0.81 2.47 -1.32; Si 0.74 2.18 2.08; Si 0.07 -2.55 -2.14; Si -1.15 -3.02 0.88; O -0.61 1.78 2.90"}, "cell 2": {"from_its_crystal_eV": -3.12, "charge_correction_in_that_eV": 0.42, "film's_bonds_changed": {"broken": {"Si–N": 1, "Si–O": 3}, "made": {"Si–N": 1, "Si–Si": 1}}, "neighbours_Å": "O 1.93, O 1.99, N 2.06, N 2.90, N 3.00", "cell's_moment_μB": 0, "lowest_empty_level": {"over_the_film's_valence_edge_eV": 2.91, "share_on_the_guest": 0.5}, "atoms_within_3.6_Å_of_the_guest_xyz": "O -0.40 -1.23 1.44; O -0.32 -0.18 -1.96; N 1.75 -1.05 -0.33; N -1.35 2.56 -0.15; Si 2.54 -0.29 -1.56; N 2.11 1.41 -1.59; N -2.98 0.23 -0.94; O 1.82 2.53 0.79; Si 0.29 -1.15 -3.06; O 2.49 -0.68 2.16; Si 2.85 -1.58 0.85; Si -0.65 -2.62 2.27; Si -2.92 1.90 -0.62; N -0.01 2.55 2.53"}, "cell 3": {"from_its_crystal_eV": -1.88, "charge_correction_in_that_eV": 0.29, "film's_bonds_changed": {"broken": {"Si–N": 4, "Si–O": 2}, "made": {"Si–N": 2, "Si–O": 2, "Si–Si": 1}}, "neighbours_Å": "N 2.03, N 2.06, N 2.06, N 2.50, N 2.81", "cell's_moment_μB": 0, "lowest_empty_level": {"over_the_film's_valence_edge_eV": 2.45, "share_on_the_guest": 0.52}, "atoms_within_3.6_Å_of_the_guest_xyz": "N 1.12 1.67 0.28; N 1.34 -1.33 -0.83; N -1.03 0.78 -1.61; N -2.44 0.14 0.56; Si -2.20 1.47 -0.63; N -0.53 0.51 2.71; Si 0.23 3.01 0.77; N -1.45 2.79 0.32; Si -2.19 0.47 2.26; Si 2.97 -1.23 -0.30; Si 2.79 1.58 0.58; Si 0.83 -2.44 -1.99; Si -0.65 1.53 -3.06; N 3.42 0.46 -0.66; N -0.16 -1.61 -3.13"}}}, "+2": {"mean_from_its_crystal_eV": {"r²SCAN": -0.01, "r²SCAN+rVV10": -0.25, "PBEsol": -0.02}, "mean_from_the_free_atom_eV": {"r²SCAN": -4.02, "r²SCAN+rVV10": -4.45, "PBEsol": -4.55, "HSE06": -3.76, "DD-PBE0": -3.81}, "r²SCAN_lowest_sites": {"cell 1": {"from_its_crystal_eV": -0.15, "charge_correction_in_that_eV": 1.22, "film's_bonds_changed": {"broken": {"Si–O": 1}}, "neighbours_Å": "O 1.88, O 2.19, N 2.29, N 2.42, O 2.45, N 2.98", "guest's_Bader_charge_e": 2.08, "cell's_moment_μB": 1.0, "guest's_Hirshfeld_moment_μB": 0.1, "highest_filled_level": {"over_the_film's_valence_edge_eV": 0.21, "share_on_the_guest": 0.08}, "lowest_empty_level": {"over_the_film's_valence_edge_eV": 1.66, "share_on_the_guest": 0.69}, "atoms_within_3.6_Å_of_the_guest_xyz": "O 0.86 1.43 0.87; O -0.09 -1.67 1.41; N -2.23 0.31 0.46; N -1.37 -1.76 -0.93; O 1.23 -1.33 -1.66; Si -2.64 -0.53 -1.09; N -1.86 0.40 -2.29; Si -1.38 -2.57 0.72; Si -0.14 -2.05 -2.32; Si -2.29 2.07 0.45; Si 0.52 2.66 1.88; O 0.64 3.02 -1.51"}, "cell 2": {"from_its_crystal_eV": -0.61, "charge_correction_in_that_eV": 1.29, "film's_bonds_changed": {"broken": {"Si–N": 1, "Si–O": 2}, "made": {"Si–N": 1}}, "neighbours_Å": "O 1.93, N 2.13, N 2.22, N 2.37, O 2.42", "guest's_Bader_charge_e": 2.08, "cell's_moment_μB": 1.0, "guest's_Hirshfeld_moment_μB": 0.02, "lowest_empty_level": {"over_the_film's_valence_edge_eV": 1.78, "share_on_the_guest": 0.49}, "atoms_within_3.6_Å_of_the_guest_xyz": "O -0.55 -0.75 -1.69; N 1.32 -1.66 0.16; N 1.82 0.56 -1.13; N -1.66 1.66 0.33; O 1.42 1.58 1.16; Si 2.30 -1.19 -1.06; Si 2.60 1.68 -0.01; O -0.72 2.24 -2.21; Si -0.01 -2.00 -2.56; O -0.13 -2.54 2.05; Si 1.48 -2.50 1.60; Si -1.51 2.31 1.97; N -0.32 1.60 3.00; Si -3.27 1.01 -0.11; N -3.35 -0.65 -0.47; Si 1.98 0.43 -2.86; Si -1.86 2.75 -1.14"}, "cell 3": {"from_its_crystal_eV": 0.73, "charge_correction_in_that_eV": 1.14, "film's_bonds_changed": {"broken": {"Si–N": 2}, "made": {"Si–N": 1}}, "neighbours_Å": "O 2.04, O 2.06, O 2.11, N 2.19, N 2.30, O 2.37, Si 2.96", "guest's_Bader_charge_e": 2.01, "cell's_moment_μB": 1.0, "guest's_Hirshfeld_moment_μB": 0.19, "highest_filled_level": {"over_the_film's_valence_edge_eV": -0.82, "share_on_the_guest": 0.14}, "lowest_empty_level": {"over_the_film's_valence_edge_eV": 1.02, "share_on_the_guest": 0.29}, "atoms_within_3.6_Å_of_the_guest_xyz": "O 1.18 1.50 -0.72; O -0.24 0.93 1.82; O -0.54 -1.97 -0.53; N 1.67 -0.61 1.28; N -2.23 -0.06 -0.55; O 1.20 -0.79 -1.89; Si -2.19 -1.70 -0.28; Si 2.12 0.60 -1.78; Si 1.25 0.45 2.51; Si -1.50 1.87 -1.73; Si 0.57 -2.36 -1.71; O -2.53 -1.82 1.28; Si -1.52 1.71 2.49; Si -3.36 1.04 0.03; Si 1.09 2.86 -1.77"}}}, "+3": {"mean_from_its_crystal_eV": {"r²SCAN": 0.66, "r²SCAN+rVV10": 0.4, "PBEsol": 0.43}, "mean_from_the_free_atom_eV": {"r²SCAN": -3.35, "r²SCAN+rVV10": -3.8, "PBEsol": -4.1, "HSE06": -3.39, "DD-PBE0": -3.51}, "r²SCAN_lowest_sites": {"cell 1": {"from_its_crystal_eV": 0.57, "charge_correction_in_that_eV": 2.45, "film's_bonds_changed": {"broken": {"Si–O": 1}, "made": {"Si–O": 1}}, "neighbours_Å": "O 1.91, O 2.19, O 2.23, O 2.40, N 2.44, N 2.60", "guest's_Bader_charge_e": 2.15, "cell's_moment_μB": 0, "lowest_empty_level": {"over_the_film's_valence_edge_eV": 0.93, "share_on_the_guest": 0.8}, "atoms_within_3.6_Å_of_the_guest_xyz": "O -0.82 0.37 1.69; O -0.98 1.92 -0.41; O 1.13 0.17 -1.92; O -0.30 -2.31 -0.57; N 1.23 1.90 0.91; N 2.55 -0.29 0.38; Si -0.22 2.84 0.79; Si 2.69 0.38 -1.25; Si 2.42 0.85 1.69; Si -1.18 1.45 2.84; Si 0.99 -3.43 -0.42"}, "cell 2": {"from_its_crystal_eV": -0.13, "charge_correction_in_that_eV": 2.42, "film's_bonds_changed": {"broken": {"Si–O": 1}}, "neighbours_Å": "O 1.94, O 2.13, N 2.45, N 2.55, O 2.60, N 2.62, N 2.76", "guest's_Bader_charge_e": 2.09, "cell's_moment_μB": 0, "lowest_empty_level": {"over_the_film's_valence_edge_eV": 0.69, "share_on_the_guest": 0.77}, "atoms_within_3.6_Å_of_the_guest_xyz": "O 0.95 0.98 -1.38; O 1.47 -0.33 1.50; N -1.82 1.55 -0.54; N -2.40 -0.84 0.18; O 1.51 -1.35 -1.64; N -0.43 -2.13 1.46; N -1.69 0.22 2.17; Si -2.71 0.79 0.83; Si 1.58 0.07 -2.57; Si -2.04 -1.52 1.70; Si 0.68 -1.44 2.71; Si -2.37 1.29 -2.23; Si 3.23 -0.30 1.47; N 1.78 -3.09 0.36"}, "cell 3": {"from_its_crystal_eV": 1.54, "charge_correction_in_that_eV": 2.3, "film's_bonds_changed": {"broken": {"Si–N": 3, "Si–O": 2}, "made": {"Si–N": 4, "Si–O": 1}}, "neighbours_Å": "O 1.93, O 2.02, O 2.08, O 2.29, N 2.32, N 2.71, O 2.80", "guest's_Bader_charge_e": 2.08, "cell's_moment_μB": 0, "lowest_empty_level": {"over_the_film's_valence_edge_eV": 0.83, "share_on_the_guest": 0.74}, "atoms_within_3.6_Å_of_the_guest_xyz": "O -0.66 -1.30 -1.26; O 1.78 -0.97 -0.03; O -1.86 0.20 0.91; O -0.82 2.14 0.09; N 0.09 0.97 -2.11; N -0.18 -1.30 2.37; Si -1.24 1.99 -1.53; O 1.61 2.20 0.65; Si -0.60 -0.64 -2.72; Si -1.87 1.88 1.35; O 1.78 0.42 2.53; Si 1.98 -2.39 0.78; N -2.74 1.15 -1.52; Si -0.85 -2.86 1.58; Si -3.02 -0.99 1.20; Si -1.31 -0.14 3.14; Si 3.11 -0.87 -1.08; Si 1.73 1.35 -2.63; N 2.97 0.76 -1.58; N 0.54 -3.34 0.72; N -1.19 1.64 2.86; N -2.38 -2.50 0.63; Si 2.59 1.59 1.82; Si 1.43 -1.07 3.11"}}}}, "charges_with_no_value": {"0": "In r²SCAN much of the spin lies in the film, away from the guest, in most or all of the cells."}, "doubts": ["Some of these results are doubtful; see the notes after them."], "notes_on_the_results": {"doubts": ["At charge +1 in cell 2, the guest binds to or undoes a flaw of the cell's own (O with 3 bonds, Si with 5 bonds), which may hold some of the charge, and may be rarer in a real film.", "At charge +1 in cell 2, the film ends 0.26 eV lower in r²SCAN once the guest is taken out again, and that gain isn't counted.", "At charge +1 in cell 3, the guest binds to or undoes a flaw of the cell's own (N with 2 bonds), which may hold some of the charge, and may be rarer in a real film.", "At charge +2 in cell 2, in r²SCAN, r²SCAN+rVV10, PBEsol, HSE06 and DD-PBE0, much of the spin lies in the film, away from the guest.", "At charge +2 in cell 2, the guest binds to or undoes a flaw of the cell's own (O with 3 bonds, Si with 5 bonds), which may hold some of the charge, and may be rarer in a real film.", "At charge +2 in cell 2, the film ends 0.26 eV lower in r²SCAN once the guest is taken out again, and that gain isn't counted.", "At charge +2 in cell 3, the guest binds to or undoes a flaw of the cell's own (N with 2 bonds), which may hold some of the charge, and may be rarer in a real film.", "At charge +3 in cell 2, the guest binds to or undoes a flaw of the cell's own (Si with 5 bonds), which may hold some of the charge, and may be rarer in a real film.", "At charge +3 in cell 3, the guest binds to or undoes a flaw of the cell's own (N with 2 bonds), which may hold some of the charge, and may be rarer in a real film."]}, "run_times": ["the guest's starting places, by geometry alone, 3 runs: 18 to 21 s each on 4 vCPUs (Intel Xeon).", "relaxations with a learned potential, and not DFT, 24 runs (111 atoms): 6 to 36 s each on one shared H100.", "relaxations at each charge, in r²SCAN at the searches' cutoff, in our DFT code, 3 runs (111 atoms): 72 to 124 s each on one H100.", "single points in r²SCAN, then r²SCAN+rVV10, then PBEsol, with the search for lower states, in our DFT code, 12 runs (110 to 111 atoms): 54 to 219 s each on 8 vCPUs (AMD EPYC, AMD EPYC 9755).", "single points in HSE06, then DD-PBE0, with the search for lower states, in our DFT code, 3 runs (110 atoms): 12 to 15 s each on one H200.", "relaxations of the film with the guest taken out, in r²SCAN at the searches' cutoff, in our DFT code, 3 runs (110 atoms): 131 to 313 s each on 4 vCPUs (AMD EPYC 9755).", "single points in r²SCAN, with the search for lower states, in our DFT code, 3 runs (110 atoms): 131 to 497 s each on 8 vCPUs (AMD EPYC 9755, Intel Xeon).", "single points in HSE06, then DD-PBE0, with the search for lower states, in our DFT code, 9 runs (111 atoms): 14 to 46 s each on one H100.", "relaxations at each charge, in r²SCAN at the searches' cutoff, in our DFT code, 5 runs (111 atoms): 33 to 257 s each on 4 vCPUs (AMD EPYC, AMD EPYC 9755).", "the free atom in r²SCAN, in our DFT code (1 atoms): 70 s on 8 vCPUs (AMD EPYC).", "the free atom in r²SCAN+rVV10, in our DFT code (1 atoms): 98 s on 8 vCPUs (AMD EPYC).", "the free atom in PBEsol, in our DFT code (1 atoms): 54 s on 8 vCPUs (AMD EPYC).", "the free atom in HSE06, in our DFT code (1 atoms): 101 s on 8 vCPUs (AMD EPYC).", "the free atom in DD-PBE0, in our DFT code (1 atoms): 212 s on 8 vCPUs (AMD EPYC).", "the guest's own crystal, relaxed in r²SCAN, in our DFT code (2 atoms): 36 s on 8 vCPUs (AMD EPYC).", "the guest's own crystal, relaxed in r²SCAN+rVV10, in our DFT code (2 atoms): 35 s on 8 vCPUs (AMD EPYC).", "the guest's own crystal, relaxed in PBEsol, in our DFT code (2 atoms): 18 s on 8 vCPUs (AMD EPYC)."]}